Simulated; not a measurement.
{"formula": "LaNi2O4", "space_group": "C2/c", "property": "orbital make-up of the electronic states", "method": {"name": "r²SCAN+U (U = 2.4 eV on Ni), with Löwdin's projections of the states", "program": "our DFT code", "known_error": "In our tests on eleven compounds of Cr to Ni, VASP's U, which acts on other orbitals than our DFT code's, gave the d states 1 to 9 points more of the valence edge, in one made the lowest empty state another band's, and moved the d states' centre up by up to 0.4 eV and the anion's p down by up to 0.6 in the five where those were compared, while another choice of orbitals often changes a share by 10 to 60% of itself."}, "notes": ["Our DFT code projects the states on free atoms' orbitals, made orthogonal by Löwdin's method, and our own script averages over energy, so counts and shares are approximate.", "A shell's centre is the mean energy of the middle 80% of its filled states, over all its element's atoms, and its marks are the means around their 10% and 90% points. Its count includes its share of the bonds, so a formally empty shell has one too.", "What a shell has below the lowest energy that is counted, as in the 2s bands of N, O and F, is left out, so its count can be short.", "Energies are from the valence-band top, and states are counted down to −12 eV. A shell may have gaps between its marks, so its centre is a mean and needn't be a level. Weight in a distant band can pull a mark far out, and the centre too.", "The U lowers the filled states of the shell that it acts on and raises the empty ones, so these figures depend on its size.", "The shares of the highest filled and the lowest empty state are means over any states that are degenerate with them. Those within 0.3 eV can differ, since a flatter band nearby can outweigh that state.", "The rest of the states lies in shells that aren't named, such as most elements' outer s, or in no orbital, as between the atoms. Most metals' empty p shells aren't projected on, so their neighbours' counts and shares take in part of that weight.", "The d shell of La is wide enough to take in part of the neighbours' states, so its weight in the filled states can be too high.", "The f shell of La is empty in the free atom, so its count is mixed in from other states, and its weight in the filled states depends much on the projection.", "The remaining notes are on the crystal's structure and ground state.", "In our tests on oxides of divalent Mn or Ni, the gap in r²SCAN with a U was mostly too narrow, by up to 1.8 eV.", "r²SCAN+U can choose the wrong magnetic order, or give one to a crystal that really has none.", "With a U, an order of the d orbitals can distort a crystal far more than it really does."], "caution": "The crystal's structure or ground state is in some doubt; see the notes after the results.", "values": {"filled_shells": {"La 5d": {"electrons_per_atom": 1.1, "centre_eV": -3.33, "lower_mark_eV": -5.6, "upper_mark_eV": -1.3}, "La 4f": {"electrons_per_atom": 0.2, "centre_eV": -2.33, "lower_mark_eV": -4.8, "upper_mark_eV": -0.9}, "Ni 3d": {"electrons_per_atom": 8.1, "centre_eV": -3.61, "lower_mark_eV": -5.8, "upper_mark_eV": -1.4}, "O 2p": {"electrons_per_atom": 4.9, "centre_eV": -2.88, "lower_mark_eV": -5.5, "upper_mark_eV": -1.0}}, "shares_within_0.3_eV_of_the_valence_band_top_percent": {"O 2p": 65, "Ni 3d": 27, "La 5d": 3, "La 4f": 1, "the rest": 4}, "shares_within_0.3_eV_of_the_conduction_band_bottom_percent": {"Ni 3d": 51, "O 2p": 38, "La 5d": 4, "La 4f": 1, "the rest": 6}, "shares_of_the_highest_filled_state_percent": {"O 2p": 73, "Ni 3d": 22, "La 5d": 1, "La 4f": 1, "the rest": 3}, "shares_of_the_lowest_empty_state_percent": {"O 2p": 43, "Ni 3d": 42, "La 5d": 4, "La 4f": 1, "the rest": 9}, "other_spins_edge_below_the_valence_band_top_eV": 0.62, "other_spins_edge_above_the_conduction_band_bottom_eV": 0.31, "top_and_bottom_have_opposite_spins": false}, "structure": {"cell": {"a": 7.595, "b": 9.852, "c": 5.862, "beta": 129.94}, "sites": [["La", "4e", 0, 0.3708, 0.25], ["Ni", "4a", 0, 0, 0], ["Ni", "4c", 0.25, 0.25, 0], ["O", "8f", 0.1054, 0.1795, 0.5988], ["O", "8f", 0.2143, 0.4338, 0.8058]], "relaxed_in": "r²SCAN+U (U = 2.4 eV on Ni)", "starting_structure": "a guess, made by putting other elements into another crystal's structure, and relaxing or resizing it with learned potentials"}, "ground_state": {"method": "r²SCAN+U", "program": "our DFT code", "energy_above_hull_meV_per_atom": 148, "magnetic_order": "ferromagnetic"}, "notes_on_the_results": {"notes": ["The remaining notes are on the crystal's structure and ground state.", "The crystal's relaxation began in space group I4_1/a with 14 atoms in the primitive cell, and didn't keep that symmetry.", "The gap depends on the magnetic order: on the k-points of the final runs in r²SCAN+U, an order with opposed spins at +1.3 meV per Ni has a gap about 0.4 eV wider than the given order's.", "The electrons with a U may settle in several states, and this is the lowest that a search found in this cell."]}, "run_times": {"this_property": ["Our DFT code, r²SCAN+U single point with density of states (14 atoms, 6×6×6 k-mesh, 11×11×11 k-mesh for the density of states, spin-polarised): 2.5 min on 16 vCPUs (AMD EPYC)."]}}